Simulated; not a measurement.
{"formula": "MgB2H6", "space_group": "P1", "property": "refractive index and optical absorption", "method": {"name": "r²SCAN by independent particles, moved to HSE06's gap, without excitons, local fields, phonons or spin–orbit coupling", "program": "dft", "known_error": "In our tests on 54 crystals with direct gaps over 1.2 eV, it missed the refractive index measured below the gap by 3% on average, while Abbe numbers were about a quarter too high, and absorption near the edge was often only half the measured."}, "notes": ["The onsets share the error of HSE06's gap. In our tests on 19 crystals other than halides to which it gave over 6 eV, HSE06 missed the measured gap, mostly an edge of absorption, by 0.65 eV on average, and was usually too narrow.", "Coordinates of k are in the reciprocal axes of the conventional cell.", "The remaining notes are on the crystal's structure and ground state.", "The gap in r²SCAN is typically 20 to 30% too narrow, by our tests."], "caution": "The crystal's structure or ground state is in some doubt; see the notes after the results.", "values": {"refractive_index_at_long_wavelengths": 1.46, "electronic_permittivity": 2.13, "refractive_index_at_589_nm": 1.48, "refractive_index_at_589_nm_by_polarisation": {"at 44° from a": 1.47, "at 47° from a": 1.48, "at 37° from c": 1.49}, "birefringence_at_long_wavelengths": 0.018, "birefringence_at_589_nm": 0.019, "abbe_number": 38, "onset_of_direct_absorption_at_1_per_μm_eV": 6.59, "onset_above_band_gap_eV": 0.04, "onset_of_direct_absorption_at_10_per_μm_eV": 6.66, "direct_absorption_at_589_nm_per_μm": 0, "efficiency_of_an_ideal_solar_cell_0.5_μm_thick_by_direct_absorption_percent": 0.0}, "structure": {"cell": {"a": 7.566, "b": 7.892, "c": 8.718, "alpha": 91.42, "beta": 95.51, "gamma": 91.23}, "sites": [["Mg", "1a", 0, 0, 0], ["Mg", "1a", 0.0203, 0.4896, 0.7287], ["Mg", "1a", 0.5315, 0.806, 0.8695], ["Mg", "1a", 0.8503, 0.9618, 0.5017], ["B", "1a", 0.2312, 0.8456, 0.907], ["B", "1a", 0.2742, 0.6323, 0.8597], ["B", "1a", 0.6374, 0.8199, 0.6213], ["B", "1a", 0.7335, 0.8776, 0.0742], ["B", "1a", 0.8292, 0.6958, 0.634], ["B", "1a", 0.8647, 0.9687, 0.2332], ["B", "1a", 0.9514, 0.2326, 0.8376], ["B", "1a", 0.9775, 0.2065, 0.639], ["H", "1a", 0.0608, 0.0769, 0.6185], ["H", "1a", 0.0597, 0.3121, 0.5686], ["H", "1a", 0.0915, 0.2144, 0.9209], ["H", "1a", 0.0927, 0.8766, 0.8301], ["H", "1a", 0.1785, 0.5411, 0.9292], ["H", "1a", 0.2192, 0.8648, 0.0473], ["H", "1a", 0.2489, 0.6065, 0.7179], ["H", "1a", 0.3303, 0.9632, 0.8743], ["H", "1a", 0.423, 0.5729, 0.891], ["H", "1a", 0.5094, 0.7307, 0.6426], ["H", "1a", 0.5899, 0.885, 0.498], ["H", "1a", 0.636, 0.7652, 0.1137], ["H", "1a", 0.644, 0.9893, 0.0107], ["H", "1a", 0.651, 0.9426, 0.7138], ["H", "1a", 0.7648, 0.0572, 0.3014], ["H", "1a", 0.8133, 0.8091, 0.9715], ["H", "1a", 0.805, 0.5606, 0.5621], ["H", "1a", 0.8284, 0.2015, 0.567], ["H", "1a", 0.8354, 0.1306, 0.8642], ["H", "1a", 0.8625, 0.6707, 0.7726], ["H", "1a", 0.8926, 0.3657, 0.8867], ["H", "1a", 0.9353, 0.8577, 0.3137], ["H", "1a", 0.9714, 0.7557, 0.596], ["H", "1a", 0.9892, 0.07, 0.2159]], "relaxed_in": "r²SCAN", "starting_structure": "a calculated one from the Materials Project"}, "ground_state": {"method": "r²SCAN", "program": "dft", "energy_above_hull_meV_per_atom": 44, "magnetic_order": "none"}, "notes_on_the_results": {"notes": ["Every transition is moved up by 0.49 eV, which makes the least direct gap 6.59 eV, as in HSE06. The band gap in HSE06 is 6.55 eV, and without phonons nothing is absorbed between the two.", "The transition across r²SCAN's least direct gap, at a point near k = (−0.03, 0.2, 0.31), is weak: its Kane energy 2|p|²/m is 0.33 eV, as a mean over polarisations. The first transition at that point whose mean Kane energy is 1 eV or more lies 0.94 eV higher. But absorption is strong just above that gap, so the transition across the least direct gap doesn't describe the edge.", "Some polarisation reaches 1 per μm at 6.59 eV, and at 6.69 eV all of them do, a spread of 0.10 eV. The first polarisation lies at 22° from c and the last at 29° from a, 90° apart.", "Up to 14 eV, the mean ε₂, smoothed by 0.1 eV, has a peak of 3.5 at 9.8 eV.", "The remaining notes are on the crystal's structure and ground state.", "Another structure of this formula, one from the Materials Project in space group P2_1/c, lies 5 meV per atom below the crystal."]}, "run_times": {"this_property": ["HSE06 single point with band energies (36 atoms, 12 k-points, bands at 9 k-points): 54 s on 16 vCPUs (Intel Xeon).", "r²SCAN single point with independent-particle optics (36 atoms, 36 k-points, 161 bands, k·p interpolation between the k-points): 60 s on 16 vCPUs (Intel Xeon).", "r²SCAN single point with independent-particle optics (36 atoms, 36 k-points, 1 k-point for the optics, 75 empty bands): 27 s on 16 vCPUs (Intel Xeon).", "Together these used 38 vCPU-minutes."]}}